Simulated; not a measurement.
{"formula": "Tl2ZnSnF6", "space_group": "R-3", "property": "orbital make-up of the electronic states", "method": {"name": "r²SCAN, with Löwdin's projections of the states", "program": "our DFT code", "known_error": "In our tests on 61 crystals, our DFT code and VASP agreed within 0.05 eV on a centre and 1 point on a share nine times in ten, but another choice of orbitals often changes a share by 10 to 60% of itself, and typically moves a centre by 0.1 eV, or by 0.3 for an early metal's d and 0.7 for a metal's p."}, "notes": ["Our DFT code projects the states on free atoms' orbitals, made orthogonal by Löwdin's method, and our own script averages over energy, so counts and shares are approximate.", "A shell's centre is the mean energy of the middle 80% of its filled states, over all its element's atoms, and its marks are the means around their 10% and 90% points. Its count includes its share of the bonds, so a formally empty shell has one too.", "What a shell has below the lowest energy that is counted, as in the 2s bands of N, O and F, is left out, so its count can be short.", "In our tests against measurement (in arXiv:1505.05245 and arXiv:2007.11150), r²SCAN put the d states of Zn and Cd 1.6 to 3.2 eV too high.", "Energies are from the valence-band top, and states are counted down to −12 eV, or −17 for Tl 6s, Zn 3d and Sn 5s. A shell may have gaps between its marks, so its centre is a mean and needn't be a level. Weight in a distant band can pull a mark far out, and the centre too.", "The shares of the highest filled and the lowest empty state are means over any states that are degenerate with them. Those within 0.3 eV can differ, since a flatter band nearby can outweigh that state.", "The rest of the states lies in shells that aren't named, such as most elements' outer s, or in no orbital, as between the atoms. Most metals' empty p shells aren't projected on, so their neighbours' counts and shares take in part of that weight.", "These states are calculated without spin–orbit coupling, which would split Sn 5p and Tl 6p.", "The remaining notes are on the crystal's structure and ground state.", "Without spin–orbit coupling, the gap in r²SCAN of a halide of Tl or Pb is typically about 10% too narrow.", "With spin–orbit coupling a gap in r²SCAN is usually too narrow, so it needn't be nearer the real one than the gap without."], "values": {"filled_shells": {"Tl 6s": {"electrons_per_atom": 1.9, "centre_eV": -3.63, "lower_mark_eV": -5.9, "upper_mark_eV": -2.0}, "Tl 6p": {"electrons_per_atom": 0.5, "centre_eV": -4.33, "lower_mark_eV": -6.1, "upper_mark_eV": -2.0}, "Zn 3d": {"electrons_per_atom": 10.0, "centre_eV": -4.64, "lower_mark_eV": -6.1, "upper_mark_eV": -2.7}, "Sn 5s": {"electrons_per_atom": 1.8, "centre_eV": -3.57, "lower_mark_eV": -7.6, "upper_mark_eV": -0.2}, "Sn 5p": {"electrons_per_atom": 0.8, "centre_eV": -5.21, "lower_mark_eV": -6.4, "upper_mark_eV": -3.0}, "F 2p": {"electrons_per_atom": 5.7, "centre_eV": -4.17, "lower_mark_eV": -6.1, "upper_mark_eV": -2.6}}, "shares_within_0.3_eV_of_the_valence_band_top_percent": {"F 2p": 48, "Sn 5s": 38, "Zn 3d": 6, "Tl 6p": 4, "Tl 6s": 1, "the rest": 3}, "shares_within_0.3_eV_of_the_conduction_band_bottom_percent": {"Tl 6p": 53, "Sn 5p": 22, "F 2p": 9, "Tl 6s": 3, "the rest": 13}, "shares_of_the_highest_filled_state_percent": {"F 2p": 49, "Sn 5s": 33, "Zn 3d": 8, "Tl 6p": 6, "the rest": 3}, "shares_of_the_lowest_empty_state_percent": {"Tl 6p": 56, "Sn 5p": 20, "F 2p": 10, "Tl 6s": 1, "the rest": 13}}, "structure": {"cell": {"a": 6.273, "c": 14.71}, "sites": [["Tl", "6c", 0, 0, 0.2444], ["Zn", "3a", 0, 0, 0], ["Sn", "3b", 0, 0, 0.5], ["F", "18f", 0.0336, 0.4766, 0.7481]], "relaxed_in": "r²SCAN", "starting_structure": "a calculated one from the Alexandria database"}, "ground_state": {"method": "r²SCAN", "program": "our DFT code", "energy_above_hull_meV_per_atom": 71, "magnetic_order": "none"}, "run_times": {"this_property": ["Our DFT code, r²SCAN single point with density of states (10 atoms, 5×5×5 k-mesh, 11×11×11 k-mesh for the density of states): 18 s on 16 vCPUs (Intel Xeon)."]}}